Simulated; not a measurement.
{"formula": "K2NaCu2Br6", "space_group": "C2/m", "property": "magnetic ground state among collinear orders", "method": {"name": "r²SCAN+rVV10", "program": "dft", "known_error": "On oxides and halides that come out as metals without a U in our tests, it told rightly whether a magnet has a net moment or is an antiferromagnet in 25 of 44, and gave moments to 32 of 38 that have no magnetic order. Its competing phases and elements may have used any of our builds. Put on one zero, their energies agreed within 0.13 meV per atom in nine of ten, but about one magnetic run in fifty ended in another state."}, "notes": ["The moments are spins alone, and a site's is that within a sphere whose radius is about 0.4 of its atom's shortest bond.", "A label such as Br2 counts that element's sites, in the structure's order.", "r²SCAN binds monovalent Cu in halides too weakly against divalent Cu and the metal, by 0.3 to 0.5 eV for each Cu atom in our tests against measurement. So it makes the real CuCl, CuBr and CuI unstable, and halides with less Cu too stable.", "Without a U, r²SCAN+rVV10 can turn an insulating oxide or halide with moments into a metal.", "r²SCAN+rVV10 can give a metal moments that are too large, or that the real one lacks, and can choose the wrong order."], "caution": "Some of these results are doubtful; see the notes after them.", "values": {"magnetic_order": "ferromagnetic", "kind_of_order_is_decided_in_this_method": false, "net_moment_μB_per_formula_unit": 1.0, "magnetisation_T": 0.035, "site_moments_μB": {"Cu": 0.29, "Br2": 0.05}, "spin_polarisation_at_fermi_level_percent": -100, "whole_band_gap_of_the_insulating_spin_eV": 3.36, "list_of_orders": [{"order": "spins opposed in all of the Cu–Cu pairs at 2.81 Å, all at 5.42 Å and none at 6.24 Å", "energy_meV_per_magnetic_atom": -1.6}, {"order": "spins opposed in none of the Cu–Cu pairs at 2.81 Å, none at 5.42 Å and all at 6.24 Å", "energy_meV_per_magnetic_atom": -0.4}, {"order": "spins opposed in none of the Cu–Cu pairs at 2.81 Å, all at 5.42 Å and none at 6.24 Å", "energy_meV_per_magnetic_atom": 0.0}, {"order": "parallel spins", "energy_meV_per_magnetic_atom": 0}]}, "structure": {"cell": {"a": 13.227, "b": 7.322, "c": 7.87, "beta": 119.4}, "sites": [["K", "4i", 0.2286, 0, 0.7111], ["Na", "2a", 0, 0, 0], ["Cu", "4i", 0.4505, 0, 0.296], ["Br", "4i", 0.2499, 0, 0.1403], ["Br", "8j", 0.0649, 0.2486, 0.3219]], "relaxed_in": "r²SCAN+rVV10", "starting_structure": "a calculated one from the Alexandria database"}, "ground_state": {"method": "r²SCAN+rVV10", "program": "dft", "energy_above_hull_meV_per_atom": 64}, "notes_on_the_results": {"notes": ["By their coarse meshes of k-points, the list's energies can be several meV off.", "The polarisation is averaged over about 0.1 eV, and is negative since it favours the minority spin.", "The magnetic order is undecided, since the lowest states are too close to rank with confidence. One of them has opposed spins and no net moment, and the values are for another.", "This is the lowest state found from 19 collinear starts. The list's distances and energies, per Cu, are from rougher runs with fewer k-points, on the structure relaxed from parallel spins. With the full k-points, and relaxed only where that promised a gain, the best other state lies 0.2 meV per Cu higher. The list leaves out further states, from +0.2 up.", "The ground state's Fermi level lies about 0.3 eV below a gap of about 2.7 eV, with 1 hole between them for every 11 atoms. It is a half-metal, with its gap in the majority spin."]}}